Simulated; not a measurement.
{"formula": "Mg4MnTe5", "space_group": "I-4", "property": "piezoelectric response", "method": {"name": "r²SCAN+rVV10, from the Berry phases and stresses of strained cells, the Born charges and the vibrations at Γ, at 0 K, with those charges from Berry phases, and with the electronic permittivity in HSE06, in its magnetic order", "program": "dft", "known_error": "In our tests of r²SCAN on three crystals like wurtzite, d₃₃ was 2 to 20% from the measured one, and a soft crystal's coefficients, or those whose electrons' and atoms' parts largely cancel, can be much further off; none of those tests was on a magnet."}, "notes": ["The coefficients are the independent ones of one domain, in Voigt's notation, with x along a and y in the plane of a and b. e is for a held strain, and d for a free crystal. Both change sign in the inverted crystal.", "The values leave out spin–orbit coupling.", "The remaining notes are on the crystal's structure and ground state.", "Without a U, the gap in r²SCAN+rVV10 of a compound with moments on an open d shell can be several times too narrow.", "With spin–orbit coupling a gap in r²SCAN+rVV10 is usually too narrow, so it needn't be nearer the real one than the gap without.", "r²SCAN+rVV10 can choose the wrong magnetic order, or give one to a crystal that really has none."], "caution": "Some of these results are doubtful; see the notes after them.", "structure": {"cell": {"a": 10.139, "c": 6.414}, "sites": [["Mg", "8g", 0.1003, 0.299, 0.4995], ["Mn", "2a", 0, 0, 0], ["Te", "2c", 0, 0.5, 0.25], ["Te", "8g", 0.0981, 0.8026, 0.7545]], "relaxed_in": "r²SCAN+rVV10", "starting_structure": "a calculated one, made by putting other elements into a structure from the Materials Project or the Crystallography Open Database and relaxing it with the learned potential PET-OMat"}, "values": {"largest_longitudinal_e_C_per_m2": 0.15, "largest_longitudinal_d_pC_per_N": 4.2, "largest_shear_d_pC_per_N": 7.2, "size_of_hydrostatic_d_pC_per_N": 0.0, "largest_longitudinal_g_mV_m_per_N": 62.9, "largest_thickness_coupling_k2_percent": 0.5, "largest_shear_thickness_coupling_k2_percent": 1.4, "largest_clamped_film_e31f_C_per_m2": 0.14, "largest_harvesting_figure_GPa": 0.3, "e_C_per_m2": {"e14": 0.11, "e15": 0.08, "e31": 0.08, "e36": 0.11}, "d_pC_per_N": {"d14": 5.8, "d15": 4.2, "d31": 2.1, "d36": 5.8}, "elastic_constants_GPa": {"C11": 53.5, "C12": 30.7, "C13": 34.5, "C33": 49.8, "C44": 18.1, "C66": 14.4, "C16": 5.1}}, "ground_state": {"method": "r²SCAN+rVV10", "program": "dft", "energy_above_hull_meV_per_atom": 11, "magnetic_order": "antiferromagnetic"}, "notes_on_the_results": {"notes": ["Those differ slightly, which adds to the error of any difference between the runs, and can by itself fail a check.", "Perturbation theory here doesn't take r²SCAN with spin, so the electronic permittivity, on which k² and g rest in part, is HSE06's. The field's k-mesh was a little too coarse. So HSE06's response is corrected by half of the change that PBEsol+U shows from that mesh to a converged one, since HSE06's electronic permittivity changed by about that share in our tests. Uncorrected, the mean electronic permittivity is 5.01. In our tests HSE06's electronic permittivity was 5% below the measured one in MnO, and 7 to 25% below PBEsol+U's in four oxides.", "The longitudinal e is largest in size along (x, y, z) = (0.73, 0.37, 0.58), at +0.15 C/m². Of that, −0.53 comes from the electrons with the atoms held, and +0.68 from the atoms' shifts.", "A plate's most nearly longitudinal thickness vibration has a coupling k² of up to 0.5%, with the plate's normal along (x, y, z) = (0.73, 0.37, 0.58). Along it, the static permittivity with the cell held is 7.4, and the stiffness against stretching is 64 GPa. A shear thickness vibration's k² is up to 1.4%, with the normal along (x, y, z) = (0.89, 0.45, 0.00). Its motion is along (x, y, z) = (0.00, 0.00, 1.00), with an e of 0.13 C/m² in size and a stiffness at zero field of 18.1 GPa. The static permittivity along that normal is 7.4.", "In a film that its substrate holds in the plane, the transverse coefficient e₃₁,f, which is the charge on its faces for a stretch in the plane, is up to 0.14 C/m² in size, with the film's normal along (x, y, z) = (0.74, 0.36, 0.57). With that normal, e₃₁,f is −0.14 C/m² for any stretch in the plane. Of the −0.14, +0.49 comes from the electrons with the atoms held, and −0.63 from the atoms' shifts. The harvesting figure e₃₁,f²/ε is up to 0.30 GPa, with the normal along (x, y, z) = (0.74, 0.36, 0.57), where the film's relative permittivity is 7.4.", "In size, the largest longitudinal d is 4.2 pC/N, along (x, y, z) = (0.73, 0.37, 0.58). The largest voltage coefficient g of a plate with electrodes on its faces, which is d over the free crystal's permittivity, both along its normal, is 62.9 mV m/N, along (x, y, z) = (0.73, 0.37, 0.58). The largest shear coefficient of any cut is 7.2 pC/N in size, with the field along c, and the shear in the plane normal to the field. The crystal isn't polar, so an equal pressure on all sides gives no polarisation.", "The electrons' and the atoms' parts largely cancel, so e and the figures that follow from it are rough.", "For comparison, the crystal was relaxed again and calculated wholly in PBEsol, with a U of 3.9 eV on Mn, without dispersion forces. Its volume there is 0.4% larger. Its gap on the k-mesh is then 2.30 eV. That gives a largest longitudinal e of 0.14 C/m² and d of 4.2 pC/N. That relaxation, and any run in PBEsol with phonons or Berry phases, count in this record's times, but not in its values.", "The remaining notes are on the crystal's structure and ground state.", "The ground state's band edges weren't searched for again with spin–orbit coupling, so its gap with that may be too wide."]}, "run_times": {"this_property": ["r²SCAN+rVV10 finite-difference Γ-point phonons with their ground state (20 atoms, 24 k-points, spin-polarised): 4.8 min on 16 vCPUs (AMD EPYC).", "r²SCAN+rVV10 single point with Berry-phase polarisation, 8 runs (20 atoms, spin-polarised): from 95 s (36 k-points) to 3.5 min (45 k-points) on 4 vCPUs, summing to 18 min.", "r²SCAN+rVV10 single point with Berry-phase polarisation, 11 runs (20 atoms, spin-polarised): from 17 s to 90 s (both of those: 45 k-points) on 16 vCPUs, summing to 6.7 min.", "r²SCAN+rVV10 single point with Berry-phase polarisation, 3 runs (20 atoms, spin-polarised): from 4 s (36 k-points) to 5 s (45 k-points) on one H100 GPU, summing to 12 s.", "HSE06 single point (20 atoms, 8 k-points, spin-polarised): 50 s on 16 vCPUs (AMD EPYC).", "HSE06 DFPT permittivity and Born charges with their ground state (20 atoms, 8 k-points, spin-polarised): 36 min on 32 vCPUs (AMD EPYC).", "PBEsol+U single point, 3 runs (20 atoms, spin-polarised): from 18 s (16 k-points) to 38 s (54 k-points) on 4 vCPUs (AMD EPYC), summing to 86 s.", "PBEsol+U single point with band energies, 2 runs (20 atoms, 72 k-points, spin-polarised): 42 s (bands at 3 k-points) and 74 s (bands at 27 k-points) on 4 vCPUs.", "PBEsol+U single point with band energies, 2 runs (20 atoms, 54 k-points, spin-polarised): 14 s (bands at 3 k-points) and 33 s (bands at 27 k-points) on 16 vCPUs (AMD EPYC).", "PBEsol+U DFPT permittivity and Born charges with their ground state (20 atoms, 8 k-points, spin-polarised): 13 min on 4 vCPUs (Intel Xeon 6975P-C).", "PBEsol+U DFPT permittivity and Born charges with their ground state (20 atoms, 24 k-points, further k-points of its own for the field's response, spin-polarised): 3.9 min on 4 vCPUs (AMD EPYC 9R45).", "PBEsol+U relaxation (20 atoms, 16 k-points, spin-polarised, 4 steps): 13 s on 16 vCPUs (AMD EPYC).", "PBEsol+U DFPT Γ-point phonons, permittivity and Born charges with their ground state (20 atoms, 24 k-points, further k-points of its own for the field's response, spin-polarised): 17 min on 4 vCPUs (Intel Xeon Platinum 8259CL).", "PBEsol+U single point with Berry-phase polarisation, 5 runs (20 atoms, 36 k-points, spin-polarised): 27 s to 3.9 min each on 4 vCPUs, summing to 6.5 min.", "Together these used 27 vCPU-hours and 12 s of an H100."]}}